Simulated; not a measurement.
{"formula": "La2Ga", "space_group": "Immm", "property": "electric field gradients and quadrupole couplings", "method": {"name": "r²SCAN", "program": "dft", "known_error": "In our tests on 74 crystals, none a known magnet or with a U, 83 quadrupole couplings lay typically 10% from the measured ones, but small ones can be far off, and in four salts with nearly degenerate d orbitals Fe's Mössbauer splittings were mostly 1.6 to 3 times too large."}, "notes": ["The gradients are for atoms at rest. Vzz is the tensor's principal value of largest size. A coupling is the size of eQVzz/h, for the isotope's tabulated quadrupole moment Q (Stone, IAEA, INDC(NDS)-0833, 2021).", "The gradients are those of the magnetic state, whose order, uneven filling of the orbitals or slight distortion can give a site a gradient or an asymmetry that the structure's symmetry forbids. Where it makes a site's atoms differ, the largest is given. An NQR line leaves out the hyperfine field of that order, which would split it."], "caution": "Some of these results are doubtful; see the notes after them.", "values": {"sites": {"La": {"Vzz_1e21_V_per_m2": 13.3, "asymmetry": 0.57, "isotope": "139La", "quadrupole_coupling_size_MHz": 66.4, "highest_NQR_line_MHz": 13.7}, "Ga": {"Vzz_1e21_V_per_m2": 5.32, "asymmetry": 0.6, "Vzz_axis": "along a", "isotope": "69Ga", "quadrupole_coupling_size_MHz": 22.0, "highest_NQR_line_MHz": 11.6}}}, "structure": {"cell": {"a": 3.776, "b": 4.281, "c": 10.974}, "sites": [["La", "4i", 0, 0, 0.3559], ["Ga", "2a", 0, 0, 0]], "relaxed_in": "r²SCAN", "starting_structure": "a calculated one from the Alexandria database"}, "ground_state": {"method": "r²SCAN", "program": "dft", "energy_above_hull_meV_per_atom": 64, "magnetic_order": "antiferromagnetic"}, "notes_on_the_results": {"notes": ["By Löwdin's projections, Ga's p orbital along the axis of Vzz holds 0.64 electrons, and the two across it 0.77 each on average. These counts move charge from anions to cations, so they compare only between sites with like neighbours, and to about 0.03 electron. In our tests an imbalance of under 0.2 electron followed the gradient poorly.", "At La, a coarser mesh of k-points may change the gradient by up to a quarter, or by 0.04 × 10²¹ V/m² where it is small.", "The remaining notes are on the crystal's structure and ground state.", "Another structure of this formula, one built by analogy with a form of Pr₂Ga, in space group Pnma, lies 59 meV per atom below the crystal.", "Each spin is spread over several atoms or lies between them. The spin density's absolute value adds up to 1.06 μB per formula unit, and the moments within atomic spheres, without their signs, to 0.22. The state that counts as parallel spins has a net moment of 1.24 μB per formula unit. DFT often gives a metal weak moments that the real one lacks, so this one's may not be real."]}, "run_times": {"this_property": ["r²SCAN single point with electric field gradients, 2 runs (6 atoms, spin-polarised): 5.2 min (1,152 k-points) and 9.9 min (2,304 k-points) on 4 vCPUs (Intel Xeon).", "r²SCAN single point with electric field gradients, 2 runs (6 atoms, spin-polarised): 2.6 min (1,152 k-points) and 6.5 min (2,304 k-points) on 16 vCPUs (Intel Xeon).", "r²SCAN single point (6 atoms, 1,568 k-points, spin-polarised): 5.1 min on 4 vCPUs (Intel Xeon).", "r²SCAN single point (6 atoms, 1,568 k-points, spin-polarised): 3.2 min on 16 vCPUs (Intel Xeon).", "Together these used 4.6 vCPU-hours."]}}